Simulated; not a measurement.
{"formula": "Ca2CrO3(PO4)", "space_group": "Cm", "property": "orbital make-up of the electronic states", "method": {"name": "r²SCAN+U (U = 1 eV on Cr), with Löwdin's projections of the states", "program": "our DFT code", "known_error": "In our tests on eleven compounds of Cr to Ni, VASP's U, which acts on other orbitals than our DFT code's, gave the d states 1 to 9 points more of the valence edge, in one made the lowest empty state another band's, and moved the d states' centre up by up to 0.4 eV and the anion's p down by up to 0.6 in the five where those were compared, while another choice of orbitals often changes a share by 10 to 60% of itself."}, "notes": ["Our DFT code projects the states on free atoms' orbitals, made orthogonal by Löwdin's method, and our own script averages over energy, so counts and shares are approximate.", "A shell's centre is the mean energy of the middle 80% of its filled states, over all its element's atoms, and its marks are the means around their 10% and 90% points. Its count includes its share of the bonds, so a formally empty shell has one too.", "What a shell has below the lowest energy that is counted, as in the 2s bands of N, O and F, is left out, so its count can be short.", "Energies are from the valence-band top, and states are counted down to −12 eV. A shell may have gaps between its marks, so its centre is a mean and needn't be a level. Weight in a distant band can pull a mark far out, and the centre too.", "The U lowers the filled states of the shell that it acts on and raises the empty ones, so these figures depend on its size.", "The shares of the highest filled and the lowest empty state are means over any states that are degenerate with them. Those within 0.3 eV can differ, since a flatter band nearby can outweigh that state.", "The rest of the states lies in shells that aren't named, such as most elements' outer s, or in no orbital, as between the atoms. Most metals' empty p shells aren't projected on, so their neighbours' counts and shares take in part of that weight.", "The empty d shell of Ca is projected on for the shares, and not for the counts.", "The d shell of Ca is wide enough to take in part of the neighbours' states, so its weight in the filled states can be too high.", "The remaining notes are on the crystal's structure and ground state.", "r²SCAN+U can choose the wrong magnetic order, or give one to a crystal that really has none."], "caution": "The crystal's structure or ground state is in some doubt; see the notes after the results.", "values": {"filled_shells": {"Cr 3d": {"electrons_per_atom": 3.9, "centre_eV": -4.82, "lower_mark_eV": -6.1, "upper_mark_eV": -1.3}, "P 3p": {"electrons_per_atom": 1.0, "centre_eV": -6.2, "lower_mark_eV": -7.5, "upper_mark_eV": -3.7}, "O 2p": {"electrons_per_atom": 5.0, "centre_eV": -3.87, "lower_mark_eV": -6.6, "upper_mark_eV": -1.9}}, "shares_within_0.3_eV_of_the_valence_band_top_percent": {"O 2p": 46, "Cr 3d": 46, "Ca 3d": 3, "the rest": 5}, "shares_within_0.3_eV_of_the_conduction_band_bottom_percent": {"Cr 3d": 54, "O 2p": 37, "Ca 3d": 4, "the rest": 4}, "shares_of_the_highest_filled_state_percent": {"O 2p": 50, "Cr 3d": 45, "Ca 3d": 1, "the rest": 4}, "shares_of_the_lowest_empty_state_percent": {"Cr 3d": 56, "O 2p": 33, "Ca 3d": 6, "the rest": 5}, "other_spins_edge_below_the_valence_band_top_eV": 1.57, "other_spins_edge_above_the_conduction_band_bottom_eV": 0.88, "top_and_bottom_have_opposite_spins": false}, "structure": {"cell": {"a": 7.051, "b": 9.156, "c": 4.79, "beta": 101.15}, "sites": [["Ca", "4b", 0, 0.1958, 0], ["Cr", "2a", 0.2874, 0, 0.5829], ["P", "2a", 0.7276, 0, 0.4124], ["O", "2a", 0.1395, 0, 0.2708], ["O", "2a", 0.5249, 0, 0.5069], ["O", "2a", 0.8782, 0, 0.6884], ["O", "4b", 0.2375, 0.3616, 0.2355], ["O", "4b", 0.2663, 0.148, 0.7811]], "relaxed_in": "r²SCAN+U (U = 1 eV on Cr)", "starting_structure": "a calculated one from the Open Quantum Materials Database"}, "ground_state": {"method": "r²SCAN+U", "program": "our DFT code", "energy_above_hull_meV_per_atom": 98, "magnetic_order": "ferromagnetic", "kind_of_order_is_decided_in_this_method": false}, "notes_on_the_results": {"notes": ["The remaining notes are on the crystal's structure and ground state.", "The magnetic order is undecided, since the lowest states are too close to rank with confidence.", "The gap depends on the order: in r²SCAN+U and on the same k-points, another state, with opposed spins and no net moment, has a gap that is 0.24 eV wider.", "The electrons with a U may settle in several states, and this is the lowest that a search found in this cell.", "In our tests on oxides of tetravalent or pentavalent Cr, so narrow a gap in r²SCAN with a U was typically a quarter of HSE06's. So it may be several times too narrow, though the only one that we could set against measurement was too wide."]}, "run_times": {"this_property": ["Our DFT code, r²SCAN+U single point with density of states, 2 runs (11 atoms, 6×6×6 k-mesh, 1,200-point k-mesh for the density of states, spin-polarised): 49 to 69 s each on 16 vCPUs (AMD EPYC).", "Of these, the runs added for the analysis of the shells (methods run: r²SCAN+U) used 13 vCPU-minutes.", "Of these, the runs added for the analysis of the band edges (methods run: r²SCAN+U) used 18 vCPU-minutes.", "A calculation may also rest on runs that weren't added for it."]}}